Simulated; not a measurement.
{"formula": "Sc4GeTe3", "space_group": "Cmmm", "property": "phonon-limited electrical resistivity", "method": {"name": "Harmonic phonons and their coupling to the electrons by linear response in r²SCAN, without spin–orbit coupling, and then the Boltzmann equation, whose result our own script scales to the converged plasma energy", "program": "dft", "known_error": "In our tests it gave 0.35 to 1.6 times the measured resistivities of 37 compounds, and typically 0.85 times."}, "notes": ["The mesh of phonons stands for a supercell 12 Å wide. The electrons' smearing of 0.4 eV, with which the phonons were calculated, can hide a weak charge-density wave. For the sums over the Fermi surface, the phonons and their coupling were interpolated onto a much denser mesh.", "The resistivity that is given without an axis is the inverse of the conductivity's mean over directions, the mean free path is a mean too, and the plasma energy a root mean square.", "Spin fluctuations are left out, and if they are strong here they would add to the resistivity.", "In our tests on 20 superconductors, λ in r²SCAN was typically 1.5 times the value inferred from experiment."], "structure": {"cell": {"a": 8.271, "b": 11.621, "c": 4.076}, "sites": [["Sc", "4g", 0.2794, 0, 0], ["Sc", "4j", 0, 0.2689, 0.5], ["Ge", "2c", 0.5, 0, 0.5], ["Te", "2d", 0, 0, 0.5], ["Te", "4e", 0.25, 0.25, 0]], "relaxed_in": "r²SCAN", "starting_structure": "a calculated one from the Alexandria database"}, "values": {"resistivity_300K_microohm_cm": 35, "resistivity_by_axis_300K_microohm_cm": {"a": 38, "b": 36, "c": 31}, "resistivity_rise_300K_percent_per_K": 0.36, "resistivity_77K_microohm_cm": 5.3, "resistivity_of_8nm_wire_along_best_of_three_axes_300K_microohm_cm": 52, "current_weighted_mean_free_path_300K_nm": 6.5, "drude_lifetime_300K_fs": 14, "electronic_thermal_conductivity_by_wiedemann_franz_300K_W_per_m_K": 21, "plasma_energy_eV": 3.2, "plasma_energy_by_axis_eV": {"a": 3.1, "b": 3.0, "c": 3.5}, "root_mean_square_fermi_speed_1e6_m_per_s": 0.44, "states_of_both_spins_at_fermi_level_per_eV_per_atom": 0.51, "electron_phonon_coupling_lambda": 0.27, "transport_electron_phonon_coupling": 0.32, "phonon_energy_below_which_half_of_the_transport_coupling_lies_meV": 20, "phonon_energy_below_which_half_of_the_resistivity_at_77K_lies_meV": 14}, "ground_state": {"method": "r²SCAN", "program": "dft", "energy_above_hull_meV_per_atom": 15, "magnetic_order": "none"}, "notes_on_the_results": {"notes": ["In μΩ cm, the resistivity is 1207 times the transport coupling, λ_tr, over the square of the plasma energy in eV, times 0.95 for how fully 300 K excites the phonons, and times 0.96 for the rest: the current favours the states that scatter least, and the bands change within kT of the Fermi level. The rise with temperature and the value at 77 K are by Ziman's formula, which at 77 K lay 10 to 80% above the full Boltzmann equation in our tests.", "The wire is a square one along b, the best of three directions at right angles, whose walls scatter every electron diffusely. Wires in other directions may differ: in our two tests on cubic metals, they gave up to 7% more in NiAl, and about twice as much in ReO₃.", "The mean free path isn't scaled to the converged plasma energy, and its convergence with the mesh for the Fermi surface wasn't checked. With an eighth of the points on the mesh for the Fermi surface, the resistivity comes out 1% lower, and the wire's differs by under 1%. The full mesh's density of states is within 3% of the converged one. The phonons' own mesh wasn't refined. The phonons were calculated directly at none of the wavevectors that would double the primitive cell, so an instability there could be missed."]}, "run_times": {"this_property": ["r²SCAN single point, 2 runs (8 atoms): 6 s (54 k-points) and 9 s (432 k-points) on 4 vCPUs.", "r²SCAN relaxation (8 atoms, 224 k-points, 2 steps): 14 s on 4 vCPUs (Intel Xeon 6975P-C).", "r²SCAN DFPT electron–phonon coupling with its ground state, Boltzmann resistivity and Eliashberg equations (8 atoms, 243 k-points, 9-point q-mesh, 4,608-point fine k- and q-mesh): 31 min on 60 vCPUs (Intel Xeon).", "Together these used 31 vCPU-hours."]}}